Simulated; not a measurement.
{"formula": "YTa2Fe3", "space_group": "P4/mmm", "property": "magnetic ground state among collinear orders", "method": {"name": "r²SCAN", "program": "dft", "known_error": "On metals of V to Ni other than oxides and halides in our tests, it told rightly whether a magnet has a net moment or is an antiferromagnet in 82 of 96, made strong magnets' net moments 14% too large on average, and gave moments to 13 of 22 that have no magnetic order. Its competing phases and elements may have used any of our builds. Put on one zero, their energies agreed within 0.13 meV per atom in nine of ten, but about one magnetic run in fifty ended in another state."}, "notes": ["The moments are spins alone, and a site's is that within a sphere whose radius is about 0.4 of its atom's shortest bond.", "A label such as Fe1 counts that element's sites, in the structure's order.", "The values with spin–orbit coupling rest on a further run, with no atom moved and the spins started along c. All the others leave it out.", "The polarisation is averaged over about 0.1 eV.", "Moments that are too large can reverse the polarisation's sign, as they do in iron.", "r²SCAN puts the magnetic metals Cr, Fe and Co too low in energy beside many of their compounds, so one that has been made can seem unstable, most of all where that element is among its competing phases.", "In our tests r²SCAN made most magnetic metals' net moments too large, a few by over half. A weak moment can be several times too large, and even a large one may not be real."], "caution": "Some of these results are doubtful; see the notes after them.", "values": {"magnetic_order": "ferrimagnetic", "kind_of_order_is_decided_in_this_method": false, "net_moment_μB_per_formula_unit": 1.08, "magnetisation_T": 0.13, "site_moments_μB": {"Y": -0.14, "Ta": -0.05, "Fe1": -1.46, "Fe2": 1.47}, "spin_polarisation_at_fermi_level_percent": 11, "with_spin_orbit": {"sizes_of_spin_moments_μB": {"Fe": 1.51}, "net_spin_moment_μB_per_formula_unit": 1.17}, "without_it_on_the_same_k_points": {"sizes_of_spin_moments_μB": {"Fe": 1.49}, "net_spin_moment_μB_per_formula_unit": 1.17}, "list_of_orders": [{"order": "the ground state's order (spins opposed in all of the Fe1–Fe2 pairs at 2.87 Å, none of the Fe1–Fe1 pairs at 3.10 Å and none of the Fe2–Fe2 pairs at 4.06 Å)", "energy_meV_per_magnetic_atom": -53}, {"order": "spins opposed in none of the Fe1–Fe2 pairs at 2.87 Å, half of the Fe1–Fe1 pairs at 3.10 Å and none of the Fe2–Fe2 pairs at 4.06 Å", "energy_meV_per_magnetic_atom": -49}, {"order": "spins opposed in all of the Fe1–Fe2 pairs at 2.87 Å, half of the Fe1–Fe1 pairs at 3.10 Å and none of the Fe2–Fe2 pairs at 4.06 Å", "energy_meV_per_magnetic_atom": -0.8}, {"order": "parallel spins", "energy_meV_per_magnetic_atom": 0}]}, "structure": {"cell": {"a": 3.106, "c": 9.802}, "sites": [["Y", "1a", 0, 0, 0], ["Ta", "2g", 0, 0, 0.3425], ["Fe", "1d", 0.5, 0.5, 0.5], ["Fe", "2h", 0.5, 0.5, 0.2091]], "relaxed_in": "r²SCAN", "starting_structure": "a guess, made by putting other elements into a known structure and scaling its cell"}, "ground_state": {"method": "r²SCAN", "program": "dft", "energy_above_hull_meV_per_atom": 140}, "notes_on_the_results": {"notes": ["By their coarse meshes of k-points, the list's energies can be several meV off.", "The magnetic order is undecided, since the lowest states are too close to rank with confidence. One of them has opposed spins and no net moment, and the values are for another. Spins are opposed in all of the Fe1–Fe2 pairs at 2.85 Å and in none of the Fe1–Fe1 pairs at 3.11 Å.", "This is the lowest state found from 20 collinear starts. The list's distances and energies, per Fe, are from rougher runs with fewer k-points, on the structure relaxed from parallel spins. With the two compared states relaxed and with the full k-points, this state lies 50 meV per Fe below parallel spins. The list leaves out further states, from +8.3 up."]}}